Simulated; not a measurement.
{"formula": "Fe14GaSi", "space_group": "P4/mmm", "property": "orbital make-up of the electronic states", "method": {"name": "r²SCAN, with Löwdin's projections of the states", "program": "our DFT code", "known_error": "In our tests on 61 crystals, our DFT code and VASP agreed within 0.05 eV on a centre and 1 point on a share nine times in ten, but another choice of orbitals often changes a share by 10 to 60% of itself, and typically moves a centre by 0.1 eV, or by 0.3 for an early metal's d and 0.7 for a metal's p."}, "notes": ["Our DFT code projects the states on free atoms' orbitals, made orthogonal by Löwdin's method, and our own script averages over energy, so counts and shares are approximate.", "A shell's centre is the mean energy of the middle 80% of its filled states, over all its element's atoms, and its marks are the means around their 10% and 90% points. Its count includes its share of the bonds, so a formally empty shell has one too.", "Energies are from the Fermi level, and states are counted down to −12 eV, or −17 for Ga 4s, Ga 4p and Si 3p. A shell may have gaps between its marks, so its centre is a mean and needn't be a level. Weight in a distant band can pull a mark far out, and the centre too.", "Densities of states are of both spins, and are converged to about 5%, except beside narrow peaks and in dips. Those at the Fermi level are averaged over about 0.1 eV, so beside a steep edge they take in its tail.", "The rest of the states lies in shells that aren't named, such as most elements' outer s, or in no orbital, as between the atoms. Most metals' empty p shells aren't projected on, so their neighbours' counts and shares take in part of that weight.", "The remaining notes are on the crystal's structure and ground state.", "r²SCAN puts the magnetic metals Cr, Fe and Co too low in energy beside many of their compounds, so one that has been made can seem unstable, most of all where that element is among its competing phases.", "r²SCAN can give a metal moments that are too large, or that the real one lacks, and can choose the wrong order."], "values": {"filled_shells": {"Fe 3d": {"electrons_per_atom": 6.8, "centre_eV": -2.65, "lower_mark_eV": -4.7, "upper_mark_eV": -0.8}, "Ga 4s": {"electrons_per_atom": 1.3, "centre_eV": -7.76, "lower_mark_eV": -9.8, "upper_mark_eV": -2.6}, "Ga 4p": {"electrons_per_atom": 2.8, "centre_eV": -4.16, "lower_mark_eV": -7.2, "upper_mark_eV": -1.3}, "Si 3p": {"electrons_per_atom": 3.3, "centre_eV": -4.64, "lower_mark_eV": -7.0, "upper_mark_eV": -1.5}}, "states_at_the_fermi_level_per_eV_per_atom": 0.49, "mean_states_per_eV_per_atom_in_ranges_from_the_fermi_level": {"−1.5 to 0 eV": 0.99, "−0.3 to 0 eV": 0.62, "0 to 0.3 eV": 0.51, "0 to 1.5 eV": 0.72}, "shares_at_the_fermi_level_percent": {"Fe 3d": 80, "Si 3p": 4, "Ga 4p": 2, "Ga 4s": 1, "the rest": 13}, "states_at_the_fermi_level_per_eV_per_atom_of_its_element": {"Fe 3d": 0.44, "Ga 4s": 0.074, "Ga 4p": 0.18, "Si 3p": 0.31}}, "structure": {"cell": {"a": 4.961, "c": 7.779}, "sites": [["Fe", "1a", 0, 0, 0], ["Fe", "1c", 0.5, 0.5, 0], ["Fe", "2e", 0, 0.5, 0.5], ["Fe", "2f", 0, 0.5, 0], ["Fe", "8r", 0.2513, 0.2513, 0.2551], ["Ga", "1b", 0, 0, 0.5], ["Si", "1d", 0.5, 0.5, 0.5]], "relaxed_in": "r²SCAN", "starting_structure": "a calculated one from the Alexandria database"}, "ground_state": {"method": "r²SCAN", "program": "our DFT code", "energy_above_hull_meV_per_atom": 64, "magnetic_order": "ferromagnetic"}, "notes_on_the_results": {"notes": ["Within 1.5 eV of the Fermi level the density of states, per eV and atom and averaged over about 0.1 eV, is highest (1.54) at −1.15 eV. Within 1.5 eV of the Fermi level it is lowest (0.48) at +0.65 eV."]}, "run_times": {"this_property": ["Our DFT code, r²SCAN single point with density of states (16 atoms, 245 k-points, 1,521-point k-mesh for the density of states, spin-polarised): 68 s on 16 vCPUs (AMD EPYC)."]}}